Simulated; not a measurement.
{"formula": "Ge2Se3", "space_group": "R-3m", "property": "optical response and colour of a metal", "method": {"name": "r²SCAN+rVV10", "program": "dft", "known_error": "In our tests on 21 metals, its reflectance near 633 nm missed the measured one by 4 percentage points in the median, but by 19 to 28 in copper, TiN and AuAl₂, and in an earlier test by 38 in VN."}, "notes": ["The spectrum is that of independent particles, without local fields or spin–orbit coupling. The free electrons' damping isn't calculated, but taken as 0.1 eV. The transitions between bands are smeared by 0.1 eV, and their lifetimes, which would smooth peaks and dips, are left out.", "A reflectance is a flat surface's at normal incidence, and the colour is that of its mirror reflection in daylight. They and ε are means over polarisations. The film is free-standing and has that mean ε, and the sunlight is AM1.5G. The sphere is far smaller than the wavelength, and a value for a range is a mean over photon energy.", "Local fields would change ε most for light polarised perpendicular to its layers.", "The lowest plasmon is taken as the first energy at which ε₁ rises through zero with an ε₂ under 2, or under 5 if that zero is sharp. The strongest peak of energy loss can lie far higher."], "values": {"unscreened_plasma_energy_of_free_electrons_eV": 3.82, "least_unscreened_plasma_energy_over_polarisations_eV": 2.77, "polarisation_of_plasmon_and_onset": "across c", "lowest_plasmon_eV": 1.36, "interband_onset_eV": null, "width_of_clear_window_above_plasmon_eV": 0.0, "reflectance_percent": {"450 nm": 41, "550 nm": 40, "633 nm": 37, "650 nm": 36}, "permittivity_at_633_nm": {"ε1": 12, "ε2": 8.8}, "interband_ε2": {"0.5 eV": 45, "0.75 eV": 15, "1 eV": 7.7, "1.25 eV": 8.6, "1.5 eV": 6.1, "2 eV": 9.3, "3 eV": 12, "5 eV": 13}, "colour_CIELAB": {"L*": 69, "a*": 1, "b*": -1, "C*": 2}, "sunlight_absorbed_by_an_opaque_piece_percent": 56, "daylight_through_a_10_nm_film_percent": 35, "width_of_hyperbolic_range_eV": 0.3, "absorption_of_a_small_sphere_in_water_um2_per_um3": {"400 to 700 nm": 8.6, "700 to 1350 nm": 9.7}, "mean_interband_ε2_from_800_to_2500_nm": 14}, "structure": {"cell": {"a": 3.715, "c": 27.766}, "sites": [["Ge", "6c", 0, 0, 0.3951], ["Se", "3a", 0, 0, 0], ["Se", "6c", 0, 0, 0.2208]], "relaxed_in": "r²SCAN+rVV10", "starting_structure": "a calculated one from the Alexandria database"}, "ground_state": {"method": "r²SCAN+rVV10", "program": "dft", "energy_above_hull_meV_per_atom": 75, "magnetic_order": "none"}, "notes_on_the_results": {"notes": ["The free electrons' plasma energy is 3.82 eV (4.2 across c and 2.8 along c). The plasmon is given for light polarised across c, where the crystal conducts best. With the transitions between bands, the lowest plasmon lies at 1.36 eV, where that polarisation's ε₁ rises through zero and ε₂, with the free electrons' part, is 3.9. With such a loss a zero counts only if its width is under a fifth of its energy, and this one's width is 0.25 eV, which depends on the assumed damping. By axis, the lowest plasmons are: 1.36 eV across c and none under 8 eV (a zero at 0.61 eV is too damped) along c.", "Up to 8 eV, the mean ε₂ of the transitions between bands has local peaks of 45 at 0.5 eV and 22 at 3.4 eV. For light polarised across c, the ε₂ of the transitions between bands is already over 1 at 0.3 eV, the lowest energy that is looked at, so no onset is given. It is over 1 at the plasmon, so no clear window, in which it would stay under 1, opens there.", "At 633 nm, depending on the polarisation, it reflects 36% across c and 39% along c, a contrast of 2 points by the unrounded values.", "Between 0.5 and 5 eV, a small sphere of it in water absorbs with its most prominent peak at 1.27 eV, where its cross-section for each volume is 22 μm² per μm³ and ε is −3.0 + 4.4i for the polarisation that absorbs most. By 5 eV that cross-section has risen further, to 42. The sphere's plasmon needs ε₁ near −3.5 and a small ε₂.", "From 0.86 eV to 1.16 eV the crystal is hyperbolic: ε₁ is negative for one polarisation and positive for another, and in both larger in size than ε₂. The loss matters least at 1.04 eV, where ε is −13 + 7.2i across c and 15 + 12i along c. Its lower end is set by the positive ε₁, and just beyond it ε is 10 + 11i along c. Its upper end is set by the positive ε₁, and just beyond it ε is 16 + 16i along c."]}, "run_times": {"this_property": ["r²SCAN+rVV10 single point with independent-particle optics (5 atoms, 675 k-points, 32 empty bands): 5.8 min on 4 vCPUs (AMD EPYC)."]}}